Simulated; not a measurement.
{"property": "XPS core-level shifts at a defect", "host": "β-Ga₂O₃", "formula": "Ga2O3", "space_group": "C2/m", "defect": "Ag on a site of Ga", "symbol": "Ag_Ga(+2)", "charge": 2, "series": ["Core-level shifts of the host's atoms around a guest on a site of Ga in β-Ga₂O₃"], "method": "Every value is calculated by DFT, and not measured, in the plane-wave PAW program VASP 6.6.1. The cell has 170 sites, on a lattice from r²SCAN in our DFT code, with one mean-value k-point, a cutoff of 410 eV, a finer grid for the density than usual and the PAW files Ag, Ga_d_GW and O. The start is the lowest state of this charge in an earlier search of many sites, shapes and spins, in r²SCAN and HSE06. Its relaxation is in the meta-GGA r²SCAN, as a closed shell. That state's bonds, charges and core levels are used to choose at most three atoms, within 5.5 Å of the defect. On that structure, r²SCAN, the screened hybrid HSE06 and the GGA PBEsol give each one's binding energy as the difference of two total energies (ΔSCF), without and with a whole core hole. Its electron leaves the cell, the valence electrons relax, and the atoms and the other core electrons are held. The hole has no spin, and there is no spin–orbit coupling. Such an energy holds a constant of the PAW file, so only its shift is given, from a reference in the same supercell. Our own code aligns each cell with the perfect one by its far atoms' core levels, and takes out the potential of a charged defect's images, as Kumagai and Oba's point charges (Phys. Rev. B 89, 195205) in the crystal's calculated static permittivity. Bader charges are from critic2, with the smooth valence density summed in the whole density's basins, so they can differ from all-electron ones. The warm-ups start from neutral atoms' density, which in a charged cell draws a harmless warning from VASP's mixer (BRMIX).", "definitions": "A positive shift is to a higher binding energy. It's that between two peaks of one sample, with one Fermi level, in the limit of few defects. A defect that moves the Fermi level also moves all the peaks together, which isn't counted. A charged defect's own potential is counted, with no screening by free carriers or by a nearby defect of the other sign. The initial-state part is from the Kohn–Sham core level in the ground state, and the screening part is the rest, which is negative where the electrons screen the hole better than at the reference. The final state is the one that an SCF with a closed shell reached, and there are no satellites, widths or intensities. Few atoms lie beside a dilute defect, so a shift doesn't show that its peak could be seen. A small v is a vacancy.", "lab_check": "This method missed its lab check, whose mark was a mean miss of 25%. On 36 shifts of a host's atom with one or two known bonds changed, r²SCAN's mean miss was 0.63 eV, or 56% of the measured shifts' mean size (59% in HSE06 and 52% in PBEsol). Of the 34 that were measured at 0.3 eV or more, it gave 33 the right sign and 1 almost no shift, but it gave the smaller shift of Si–H in silicon the wrong sign. All are lines of O, C, Si, Ge or As, so no metal's line was checked, and none was measured at a lone defect in a bulk crystal. They are of the same bond at a surface, at an interface or in a film, where its strain, screening and charge differ. Our shift was too large in 13 of the 14 where our defect was charged (mostly O–H), and too small in 15 of the 22 where it was neutral. On 6 shifts between two forms of a guest, mostly in heavily doped or implanted samples, r²SCAN's mean miss was 2.55 eV (89%), with every sign right. Most of that miss is from two shifts in SiO₂ between forms of opposite charge, which it made about 2.5 times too large.", "known_error": "In our tests in r²SCAN, a cell about twice as large moved 35 shifts at 16 charged defects by a mean 0.02 eV (1.5% of their mean size) and at most 0.08, and 12 shifts at 6 neutral ones by a mean 0.04 eV (6%) and at most 0.15, at a deep defect in silicon. A cutoff of 600 eV with harder PAW files for the light elements moved 20 shifts by a mean 0.01 eV (0.7%). Like atoms' core levels in the perfect cells differ by up to 0.04 eV, and mostly by under 0.01, so a shift of under 0.1 eV means little. Searching 47 defects again, with three times the random moves, found a state that was over 0.1 eV lower at 5 of their 154 stable charges (3%), all in oxides.", "lines": [{"line": "Ag 3d", "atom": "Ag1", "which": "the defect's own Ag", "neighbours_in_r²SCAN": "6 O at 1.99 to 2.05 Å", "Bader_charge_in_r²SCAN_e": 1.48, "against": "the line of Ag_Ga(-2) in the same crystal", "no_value": {"r²SCAN": "With the core hole, the far atoms feel about half of the usual charge or less, by a rough test of ours. So unless a filled defect level is only polarised, the valence band may have given the defect much of an electron, leaving a hole spread over the cell, whose energy this cell can't give."}}, {"line": "O 1s", "atom": "O5", "which": "the O whose bonds the defect changes most, or one of several such, which is on or near a site of its own, 2.0 Å from the nearest part of the defect", "neighbours_in_r²SCAN": "2 Ga at 1.89 to 2.00 Å and 1 Ag at 2.02 Å", "Bader_charge_in_r²SCAN_e": -1.03, "against": "the line of O on the same kind of site in the perfect crystal", "no_value": {"r²SCAN": "With the core hole, the far atoms feel about half of the usual charge or less, by a rough test of ours. So unless a filled defect level is only polarised, the valence band may have given the defect much of an electron, leaving a hole spread over the cell, whose energy this cell can't give."}}, {"line": "Ga 2p", "atom": "Ga16", "which": "of the Ga at and around the defect, the one with the largest initial-state shift, which is on or near a site of its own, 3.4 Å from the nearest part of the defect", "neighbours_in_r²SCAN": "4 O at 1.83 to 1.89 Å", "Bader_charge_in_r²SCAN_e": 1.92, "against": "the line of Ga on the same kind of site in the perfect crystal", "note": "With the hole the lowest empty level lies only 0.17 eV in r²SCAN and 0.13 eV in PBEsol above the highest filled one, at this k-point, and the far atoms feel only part of the charge that they do of a hole in the perfect crystal (69% in r²SCAN and 69% in PBEsol). So some charge may have fallen towards that hole, or another final state may lie close by, and this shift is less sure.", "shift_eV": {"r²SCAN": 0.68, "HSE06": 0.79, "PBEsol": 0.62}, "shift_from_the_mean_line_of_all_its_sites_eV": {"r²SCAN": 0.72, "HSE06": 0.84, "PBEsol": 0.69}, "agreement_between_methods": "The three methods agree on the sign. They span 0.17 eV, or 24% of their mean size.", "parts_in_r²SCAN_eV": {"initial_state": 0.82, "screening": -0.14}, "alignment_and_images_included_in_r²SCAN_eV": 0.58, "reference_sites_in_r²SCAN": [{"is_this_atom's": true, "share": 0.5, "neighbours": "4 O at 1.84 to 1.87 Å", "Bader_charge_e": 1.91, "shift_from_the_mean_eV": 0.04}, {"share": 0.5, "neighbours": "6 O at 1.94 to 2.08 Å", "Bader_charge_e": 2.0, "shift_from_the_mean_eV": -0.04}]}], "structure_in_r²SCAN": {"shape": "One Ag lies on a 6-fold site of Ga, with 6 O at 1.99 to 2.05 Å. The site of Ga that holds Ag is of kind 2 of 2, which has 6 O at 1.94 to 2.07 Å in the perfect crystal.", "largest_force_eV_per_Å": 0.03, "nearest_and_most_shifted_atoms": {"columns": "atom, x, y and z (Å from the defect's middle), Bader charge (e), and initial-state shift (eV; Ag 3d, Ga 2p and O 1s) from its own site in the perfect crystal, or for one of the defect's own atoms from its reference", "rows": ["Ag1 0.000 0.000 0.000 +1.48 +9.89", "O2 -1.935 0.000 -0.455 -1.09 +1.66", "O3 1.917 0.002 0.594 -1.06 +1.92", "O4 0.374 1.553 -1.233 -1.03 +1.99", "O5 0.380 -1.553 -1.234 -1.03 +1.99", "O6 -0.163 -1.535 1.351 -1.09 +1.85", "O7 -0.166 1.536 1.353 -1.09 +1.85", "Ga8 -0.004 3.122 -0.052 +2.00 +0.81", "Ga9 0.005 -3.122 -0.055 +2.00 +0.81", "Ga10 1.776 1.557 2.066 +2.00 +0.81", "Ga11 1.778 -1.560 2.068 +2.00 +0.82", "Ga12 3.290 0.000 -0.753 +1.91 +0.75", "O13 -2.488 0.003 2.292 -1.29 +0.75", "Ga14 -2.933 -1.566 -0.698 +1.92 +0.74", "Ga15 -2.934 1.566 -0.700 +1.92 +0.74", "Ga16 -0.120 1.514 -3.055 +1.92 +0.82", "Ga17 -0.119 -1.516 -3.054 +1.92 +0.82"]}, "references": {"Ag_Ga(-2)": "One Ag lies 0.37 Å from a 6-fold site of Ga, with 6 O at 2.21 to 2.54 Å. The site of Ga that holds Ag is of kind 2 of 2, which has 6 O at 1.94 to 2.07 Å in the perfect crystal."}, "primitive_cell_Å": ["0.0000 3.0398 0.0000", "-1.3888 0.0000 5.6410", "6.1283 -1.5199 0.0022"], "supercell_matrix": [[-2, -2, -1], [-4, 1, 0], [1, -1, -2]], "nearest_image_Å": 12.6}, "run_times": ["r²SCAN relaxation in VASP, with core levels and a triplet's single point, 2 runs (170 atoms): 2,128 to 2,129 s each on 16 vCPUs (AMD EPYC, Intel Xeon).", "r²SCAN relaxation of the perfect cell in VASP, with core levels (170 atoms): 1,010 s on 16 vCPUs (AMD EPYC).", "r²SCAN single point in VASP, and its Bader charges in critic2, 3 runs (170 atoms): 547 to 1,112 s each on 16 vCPUs (AMD EPYC, Intel Xeon).", "r²SCAN single points without a core hole and with each, in VASP, from a semilocal warm-up, 4 runs (170 atoms): 1,011 to 4,321 s each on 16 vCPUs (AMD EPYC, Intel Xeon).", "HSE06 single point without a core hole, in VASP, from a semilocal warm-up, 2 runs (170 atoms): 2,408 to 3,410 s each on 16 vCPUs (AMD EPYC, Intel Xeon).", "HSE06 single point with a core hole, in VASP, from a semilocal warm-up, 3 runs (170 atoms): 2,048 to 3,730 s each on 16 vCPUs (AMD EPYC).", "PBEsol single points without a core hole and with each, in VASP, from a semilocal warm-up, 2 runs (170 atoms): 679 to 3,878 s each on 16 vCPUs (AMD EPYC).", "PBEsol single point without a core hole, in VASP, from a semilocal warm-up (170 atoms): 371 s on 16 vCPUs (AMD EPYC)."]}